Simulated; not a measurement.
{"formula": "TmWO4Br", "space_group": "P-1", "property": "elastic stiffness", "method": {"name": "r²SCAN, from the stresses under strains of about 1% with the atoms relaxed, at 0 K", "program": "our DFT code", "known_error": "In our tests of r²SCAN on semiconductors and insulators without moments, the bulk modulus was typically 6% from the measured one (167 crystals), and the shear modulus 4%, mostly too high (57)."}, "notes": ["The constants are the independent ones, in Voigt's notation, with x along a and y in the plane of a and b.", "The first three moduli are a polycrystal's, as Hill's means of Reuss's and Voigt's bounds, and they give the sound speeds and the Debye temperature. The hydrostatic bulk modulus is a single crystal's, in the limit of zero pressure. The minimum conductivity is Cahill's estimate of what vibrations alone would carry in the same solid fully disordered, at high temperature, and isn't the crystal's.", "An elastically stable crystal can still have unstable vibrations.", "With 4f held in the core, any softening from those electrons' order or their response to a strain is left out. In our tests on 19 such crystals of trivalent lanthanides, eight of them elements, the bulk modulus was typically 4% from the measured one.", "The values leave out spin–orbit coupling.", "The remaining notes are on the crystal's structure and ground state.", "Tm is calculated as trivalent, with its 4f electrons held in the core, so their moment and levels are left out. Its PAW file is pslibrary's, regenerated with an added f projector that was set by agreement with VASP.", "Tm's empty 4f level may really lie below the conduction band, and narrow the gap.", "The gap in r²SCAN is usually too narrow, unless a real 4f level lies inside it.", "The ground state's values with spin–orbit coupling are our DFT code's without it, plus the changes that VASP finds in r²SCAN, since our DFT code can't add it with our PAW files that hold 4f electrons in the core."], "values": {"bulk_modulus_GPa": 63.9, "shear_modulus_GPa": 28.0, "young_modulus_GPa": 73.3, "poisson_ratio": 0.31, "elastically_stable": true, "elastic_constants_GPa": {"C11": 105, "C12": 31.6, "C13": 43.7, "C22": 140, "C23": 30.3, "C33": 125, "C44": 17.8, "C55": 26.9, "C66": 20.4, "C14": 1.3, "C15": 3.4, "C16": 3.3, "C24": 6.0, "C25": -1.8, "C26": 2.0, "C34": 3.5, "C35": 4.2, "C36": 1.1, "C45": 1.8, "C46": 1.9, "C56": 5.0}, "density_g_per_cm3": 6.79, "hydrostatic_bulk_modulus_GPa": 63.3, "bulk_modulus_bounds_GPa": [63.3, 64.6], "shear_modulus_bounds_GPa": [25.4, 30.7], "universal_anisotropy_index": 1.1, "bulk_over_shear_modulus": 2.28, "young_moduli_along_x_y_z_GPa": [85.9, 126, 104], "linear_compressibilities_along_x_y_z_per_TPa": [6.18, 4.85, 4.77], "longitudinal_sound_speed_km_per_s": 3.86, "transverse_sound_speed_km_per_s": 2.03, "mean_sound_speed_km_per_s": 2.27, "debye_temperature_K": 261, "minimum_lattice_thermal_conductivity_W_per_m_K": 0.66}, "structure": {"cell": {"a": 6.906, "b": 7.16, "c": 10.757, "alpha": 102.12, "beta": 108.46, "gamma": 95.4}, "sites": [["Tm", "2i", 0.1238, 0.3341, 0.2353], ["Tm", "2i", 0.1701, 0.0971, 0.7315], ["W", "2i", 0.2233, 0.817, 0.1331], ["W", "2i", 0.2675, 0.5831, 0.6254], ["O", "2i", 0.09, 0.0092, 0.1869], ["O", "2i", 0.1535, 0.6241, 0.1986], ["O", "2i", 0.1487, 0.7373, 0.9557], ["O", "2i", 0.1579, 0.7776, 0.7049], ["O", "2i", 0.1599, 0.4992, 0.4456], ["O", "2i", 0.23, 0.3882, 0.697], ["O", "2i", 0.464, 0.3479, 0.333], ["O", "2i", 0.506, 0.1064, 0.7967], ["Br", "2i", 0.2348, 0.9844, 0.4788], ["Br", "2i", 0.313, 0.2759, 0.016]], "relaxed_in": "r²SCAN", "starting_structure": "a calculated one from the Materials Project"}, "ground_state": {"method": "r²SCAN", "program": "our DFT code", "energy_above_hull_meV_per_atom": 0, "magnetic_order_without_4f_moments": "none"}, "run_times": {"this_property": ["Our DFT code, r²SCAN relaxation in a fixed cell for the elastic constants, 13 runs (28 atoms, 48 k-points): from 23 s (4 steps) to 2.4 min (7 steps) on 16 vCPUs, summing to 17 min."]}}